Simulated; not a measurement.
{"formula": "KVO3", "space_group": "Pbcm", "property": "the electronic and static permittivities, Born charges and optical vibrations at Γ", "method": {"name": "the dielectric response, starting from the crystal as relaxed in r²SCANh", "program": "our DFT code", "run_in": "r²SCANh", "as_run": ["Our DFT code calculated the response to a field and the vibrations at Γ by perturbation theory in r²SCANh, for the relaxed crystal. The force constants come from a coarser k-mesh than usual, and are corrected by the change that r²SCAN shows between the two."], "by_quantity": ["birefringence: r²SCANh, of the electrons alone, at long wavelengths; in size", "refractive index: r²SCANh, of the electrons alone, at long wavelengths"], "in_general": "Perturbation theory gives the electronic permittivity and, except in most magnets, the Born charges. Where it can't take the ground state's functional, another stands in. Harmonic vibrations give the ions' part. Against measurements, r²SCAN's electronic permittivity was typically 5% off (HSE06's 2%), at worst 31% high or 66% low, and the top frequency 3%. Across 120 crystals, r²SCAN's static permittivity was typically 4% off below 20, and 21% above. Our DFT code gives the electrons' response and force constants. A repeat uses VASP. Our own scripts take slopes where runs give only forces or Berry phases, impose symmetry and sum rules, find the modes, and apply Gonze and Lee's formulas."}, "notes": ["Our DFT code calculated the response to a field and the vibrations at Γ by perturbation theory in r²SCANh, for the relaxed crystal. The force constants come from a coarser k-mesh than usual, and are corrected by the change that r²SCAN shows between the two."], "values": {"electronic_permittivity": 3.03, "static_permittivity": 12.0, "refractive_index": 1.74, "birefringence": 0.098, "lowest_optical_vibration_at_Γ_in_cm⁻¹": 43, "highest_vibration_at_Γ_without_the_longitudinal_shift_in_cm⁻¹": 1025, "highest_vibration_at_Γ_with_the_longitudinal_shift_in_cm⁻¹": 1042}, "structure": {"cell": {"a": 5.186, "b": 10.67, "c": 5.64}, "sites": [["K", "4d", 0.0616, 0.104, 0.25], ["V", "4d", 0.4764, 0.8394, 0.25], ["O", "4c", 0.4129, 0.25, 0], ["O", "4d", 0.1612, 0.8511, 0.25], ["O", "4d", 0.393, 0.4777, 0.25]], "relaxed_in": "r²SCANh", "starting_structure": "a measured one from the Crystallography Open Database"}, "notes_on_the_results": {"notes": ["Electronic permittivity ε∞, with the ions held: 2.82 along a, 3.10 along b and 3.16 along c, with a mean of 3.03. Well below the gap and above the vibrations, the mean gives a refractive index of 1.740, and the birefringence is 0.098.", "Born charges in e, as means over directions: K +1.25 (principal values +1.09, +1.24 and +1.42), V +3.86 (principal values +3.09, +3.92 and +4.58), O1 −2.23 (principal values −4.92, −0.91 and −0.86), O2 −1.38 (principal values −2.48, −0.89 and −0.76), O3 −1.50 (principal values −2.88, −0.90 and −0.73).", "Static permittivity, with the ions free and the cell held: 6.28 along a, 5.96 along b and 23.8 along c, with a mean of 12.0. Of the 8.98 that the ions add to the mean, 5.98 comes from the vibration at 43 cm⁻¹ (kinetic energy 55% K and 39% O) and 0.72 from that at 684 cm⁻¹ (81% O and 19% V). The polar vibrations' mean frequency, weighted by what each adds and taken over inverse squares, is 51 cm⁻¹.", "Optical vibrations at Γ, without the longitudinal shift, run from 43 to 1025 cm⁻¹, and number 57. The lowest one's kinetic energy is 55% K and 39% O, and the highest one's 76% O and 24% V. With the field that a long polar wave brings, the highest frequency in any direction is 1042 cm⁻¹, and that vibration's kinetic energy is 69% O and 31% V."]}, "run_times": {"this_calculation": ["Our DFT code, r²SCANh DFPT Γ-point phonons with their ground state (20 atoms, 18 k-points): 20 min on 16 vCPUs (AMD EPYC).", "Our DFT code, r²SCAN DFPT Γ-point phonons with their ground state, 2 runs (20 atoms): 18 s (18 k-points) and 49 s (36 k-points) on 16 vCPUs.", "Our DFT code, r²SCANh single point (20 atoms, 8 k-points): 8 s on 16 vCPUs (AMD EPYC).", "Our DFT code, r²SCANh DFPT permittivity and Born charges with their ground state (20 atoms, 8 k-points): 3.7 min on 16 vCPUs (Intel Xeon).", "Together these used 6.7 vCPU-hours."]}}